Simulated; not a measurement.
{"formula": "C13H18F3NO4", "space_group": "P2_1", "property": "effective masses", "method": {"name": "r²SCAN+rVV10 without spin–orbit coupling or phonons, as the bare bands' conductivity masses, averaged over each edge's carriers at 300 K", "program": "The DFT code and BoltzTraP2 26.3.1"}, "notes": ["A carrier's mass is the harmonic mean over directions.", "The distance to the next band is the least at one k-point, among the states within 0.1 eV of the edge.", "Values are capped at 50 mₑ. A heavier mass is only rough, and the interpolation's noise can make it far too light.", "Coordinates of k are in the reciprocal axes of the conventional cell.", "The remaining notes are on the crystal's structure and ground state.", "In a crystal of molecules, the gap in r²SCAN+rVV10 was typically 35 to 45% narrower than by G₀W₀ in our tests."], "values": {"electron_mass_mₑ": 12, "electron_masses_by_direction_mₑ": {"along b": 4.1, "along a": "over 50", "normal to the ab plane": "over 50"}, "electron_density_of_states_mass_mₑ": 14, "effective_density_of_conduction_states_at_300_K_per_cm3": 1.3e+21, "conduction_bottom_at": "near k = (0, 0.43, 0.17)", "distance_to_the_next_conduction_band_eV": 0.0, "hole_mass_mₑ": 14, "hole_masses_by_direction_mₑ": {"along b": 5.2, "along a": "over 50", "normal to the ab plane": "over 50"}, "hole_density_of_states_mass_mₑ": 14, "effective_density_of_valence_states_at_300_K_per_cm3": 1.3e+21, "valence_top_at": "near k = (0.51, 0.37, −0.08)", "distance_to_the_next_valence_band_eV": 0.0}, "structure": {"cell": {"a": 9.437, "b": 5.409, "c": 13.263, "beta": 101.45}, "sites": [["C", "2a", 0.0093, 0, 0.1813], ["C", "2a", 0.0446, 0.2237, 0.254], ["C", "2a", 0.088, 0.7965, 0.7021], ["C", "2a", 0.122, 0.9371, 0.1143], ["C", "2a", 0.1676, 0.0079, 0.4081], ["C", "2a", 0.2447, 0.6194, 0.8463], ["C", "2a", 0.2678, 0.9912, 0.1767], ["C", "2a", 0.286, 0.3785, 0.3488], ["C", "2a", 0.2926, 0.4004, 0.7897], ["C", "2a", 0.2995, -0.0171, 0.4989], ["C", "2a", 0.3192, 0.2218, 0.1832], ["C", "2a", 0.3606, 0.7019, 0.9356], ["C", "2a", 0.4014, 0.3154, 0.2832], ["H", "2a", 0.0059, 0.3334, 0.7754], ["H", "2a", 0.0712, 0.3775, 0.2078], ["H", "2a", 0.0682, 0.9742, 0.6628], ["H", "2a", 0.1005, 0.0594, 0.047], ["H", "2a", 0.1083, 0.6586, 0.6467], ["H", "2a", 0.115, 0.662, 0.0155], ["H", "2a", 0.2105, 0.3412, 0.7245], ["H", "2a", 0.2319, 0.5512, 0.3218], ["H", "2a", 0.2684, 0.3584, 0.1273], ["H", "2a", 0.317, 0.2436, 0.8417], ["H", "2a", 0.3135, 0.855, 0.2346], ["H", "2a", 0.3246, 0.8652, 0.9718], ["H", "2a", 0.3369, 0.4058, 0.429], ["H", "2a", 0.3896, 0.4515, 0.7615], ["H", "2a", 0.3849, 0.5542, 0.9923], ["H", "2a", 0.4588, 0.7461, 0.9078], ["H", "2a", 0.4651, 0.4817, 0.2772], ["H", "2a", 0.4741, 0.1748, 0.3233], ["O", "2a", 0.0718, 0.8536, 0.4037], ["O", "2a", 0.098, 0.6862, 0.0851], ["O", "2a", 0.1218, 0.5564, 0.8902], ["O", "2a", 0.2104, 0.8293, 0.7825], ["N", "2a", 0.1698, 0.1934, 0.3408], ["F", "2a", 0.2895, 0.773, 0.5491], ["F", "2a", 0.3072, 0.1695, 0.5667], ["F", "2a", 0.4267, 0.975, 0.4666]], "relaxed_in": "r²SCAN+rVV10", "starting_structure": "a measured one from the Crystallography Open Database"}, "ground_state": {"method": "r²SCAN+rVV10", "program": "dft", "energy_above_hull_meV_per_atom": 271, "magnetic_order": "none"}, "notes_on_the_results": {"notes": ["Electrons, whose edge lies at a point near k = (0, 0.43, 0.17): 4.08 mₑ along b, 100 along a and 1700 normal to the ab plane, with a harmonic mean of 11.7. Their density-of-states mass, with all bands and valleys, is 14.2 mₑ. At the edge's own wavevector, the next band lies 0.02 eV higher. Among the states within 0.1 eV of the edge, that vertical distance falls to zero.", "Holes, whose edge lies at a point near k = (0.51, 0.37, −0.08): 5.18 mₑ along b, 55 along a and 540 normal to the ab plane, with a harmonic mean of 14.1. Their density-of-states mass, with all bands and valleys, is 13.7 mₑ. At the edge's own wavevector, the next band lies 0.08 eV lower. Among the states within 0.1 eV of the edge, that vertical distance falls to zero.", "The remaining notes are on the crystal's structure and ground state.", "Its volume ends 6% smaller than in the measured structure from which it began. The calculation leaves out thermal and zero-point expansion."], "on_the_method": {"known_error": "We have no test on crystals of molecules or on bands as narrow as its electrons' and holes', whose masses depend strongly on the functional, and whose real carriers often hop as small polarons."}}, "run_times": {"this_property": ["r²SCAN+rVV10 single point with band energies, 6 runs (78 atoms, 18 k-points): from 10 s (bands at 2 k-points) to 6.0 min (bands at 320 k-points) on 16 vCPUs, summing to 17 min.", "BoltzTraP2, band interpolation and Boltzmann transport (78 atoms, 10 bands, 246 irreducible k-points): 4 s on 4 vCPUs (AMD EPYC).", "Together these used 4.5 vCPU-hours."]}}